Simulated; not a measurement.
{"formula": "LuScO3", "space_group": "P6_3cm", "property": "band gap", "method": {"name": "HSE06, without phonons or spin–orbit coupling, but for the values that name the coupling", "program": "dft"}, "notes": ["The change that spin–orbit coupling makes to the gap is from HSE06 made self-consistent with it."], "values": {"band_gap_eV": 4.71, "gap_type": "direct", "valence_top_at": "Γ", "conduction_bottom_at": "Γ", "least_direct_gap_eV": 4.71, "band_gap_with_spin_orbit_eV": 4.69, "least_direct_gap_with_spin_orbit_eV": 4.69}, "structure": {"cell": {"a": 6.082, "c": 12.086}, "sites": [["Lu", "2a", 0, 0, 0], ["Lu", "4b", "1/3", "2/3", 0.0393], ["Sc", "6c", 0.3336, 0, 0.2729], ["O", "2a", 0, 0, 0.3013], ["O", "4b", "1/3", "2/3", 0.2504], ["O", "6c", 0.3055, 0, 0.1037], ["O", "6c", 0.3623, 0, 0.4405]], "relaxed_in": "r²SCAN", "starting_structure": "a calculated one from the Materials Project"}, "ground_state": {"method": "r²SCAN", "program": "dft", "energy_above_hull_meV_per_atom": 45, "band_gap_eV": 3.37, "magnetic_order": "none"}, "notes_on_the_results": {"on_the_method": {"known_error": "In our tests on crystals other than halides to which it gave 4 to 6 eV, HSE06 missed 14 measured band gaps by 0.4 eV on average, nearly always too narrow, and 28 edges of absorption by as much, either way."}}, "run_times": {"this_property": ["HSE06 single point with band energies (30 atoms, 18 k-points, bands at 2 k-points): 43 s on 16 vCPUs (Intel Xeon 6975P-C).", "r²SCAN+SOC single point with band energies (30 atoms, 32 k-points, with a search for the band edges over many further k-points): 28 s on 16 vCPUs (Intel Xeon 6975P-C).", "HSE06+SOC single point (30 atoms, 18 k-points): 3.8 min on 32 vCPUs (AMD EPYC).", "Together these used 2.4 vCPU-hours."]}}